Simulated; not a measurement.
{"material": "Ag₃Sb on InAlAs₂(001)", "family": "metallic compounds on III–V and II–VI semiconductors", "design": {"semiconductor": "InAlAs2", "face": "(001)", "contact": "Ag3Sb"}, "name": "Ag₃Sb on InAlAs₂(001)", "semiconductor": "InAlAs2", "semiconductor_face": "(001)", "contact": "Ag3Sb", "contact_structure": "relaxed from COD 1510041", "contact_space_group": "Pmmn", "spin": "none, so any magnetic order is left out", "terminating_element": null, "segregated_element": null, "method": "Periodic cells of alternating semiconductor and contact, each with two interfaces and its own orientation of the contact, which takes the strain. The learned potential PET-MAD chose each cell's endings and arrangement. Our DFT code then relaxed all but the semiconductor's middle in r²SCAN (with that build's own PAW datasets, at 480 eV). That build's own runs of the bulk crystals set its energies and levels against tables of the crystals' lattices, energies of formation and HSE06 band edges. Those tables and the comparison with measurements were made beforehand, with older builds of our DFT code. A barrier joins r²SCAN's Fermi level to the bulk's HSE06 band edges through the electrostatic potential in that middle, with spin–orbit coupling in the valence edge. It and the interface energy are means of the cell's two interfaces. The interface energy is against the bulk semiconductor and the strained contact, whose strain energy is the learned potential's, at the chemical potentials given, which are in the middle of any range that is left free, and against the pure element for any added atoms. That with no reservoir has each cell at the potentials that favour it least, of those that the two crystals allow with the difference between the two mixed elements held as given. A relaxation has settled once its forces are under 0.12 eV/Å and the next step promises under 0.03 eV, or once they are under 0.35 eV/Å and two steps have gained under 0.03 eV.", "check_against_measurements": {"summary": "This method failed its comparison with measurements on such contacts. Against 47 published barriers of cleanly laid contacts on III–V crystals, nearly all pure metals and two on an antimony-covered face, it was 0.30 eV off (root mean square), and 0.19 eV too low on average. The difference between two contacts on one crystal was 0.22 eV off, which is worse than the 0.17 eV of predicting none, though the difference between two semiconductors under one metal did beat that. These compounds, the ordered alloys and interface energies are unchecked. So these values are this method's, and aren't known to be a real contact's.", "properties": {}}, "notes": ["arsenic's chemical potential is against its layers as r²SCAN relaxed them, which lie much further apart than in grey arsenic", "every interface is clean and at 0 K; the search lets the outer 3 to 4 Å of each crystal mix, which for a reactive metal can take up most or all of the contact, as that may be only 11 Å thick", "the search is short and can miss the lowest arrangement, and the barriers have no image lowering or band bending", "the k-mesh is shifted to leave out the zone's centre, so states at a band's very edge aren't sampled; a negative barrier means that the Fermi level lies in the band, and its size is rough", "VASP supplied the band edges' small steps from the k-mesh to the true extrema, and the spin–orbit shift", "the two mixed elements' chemical potentials differ as the energies of formation of InAs and AlAs do, or as nearly as the contact allows", "InAlAs₂ is an ordered crystal, which stands for the alloy with equal parts"], "caution": "Some of these results are doubtful; see the notes after them.", "electron_barrier_eV": 0.63, "hole_barrier_eV": 0.73, "hse06_band_gap_eV": 1.36, "interface_energy_J_per_m2": 0.62, "interface_energy_with_no_reservoir_J_per_m2": 0.79, "values_are": "means over the cells", "cells_without_a_result": 0, "barrier_standard_error_eV": 0.1, "barrier_standard_error_is": "from the 0.14 eV by which such a contact's cells usually scatter", "chemical_potentials_against_the_elements_eV": {"In": -0.37, "Al": -0.85, "As": -0.37, "Ag": 0.04, "Sb": 0.04}, "cells": [{"contact_face": "(111)", "contact_strains_percent": [6.0, -3.2], "area_angstrom2": 103.6, "formula": "Ag51Al24As48In30Sb17", "electron_barrier_eV": 0.56, "hole_barrier_eV": 0.8, "interface_energy_J_per_m2": 0.61, "rough_electron_barriers_at_the_semiconductors_upper_and_lower_faces_from_the_field_in_its_middle_eV": [0.72, 0.41], "k_mesh": [4, 2, 1], "largest_force_eV_per_angstrom": 0.107, "relaxation_settled": true, "thickest_mixed_layer_angstrom": 2.5, "contact_atoms": 68, "contact_atoms_over_3.6_angstrom_from_the_semiconductors": 43, "structure_from_the_learned_potential": {"lattice_angstrom": [[8.311, 0.0, 0.0], [0.0, 12.467, 0.0], [2.461, -4.086, 39.108]], "species": ["Ag", "Ag", "Ag", "Ag", "Ag", "Ag", "Ag", "Ag", "Ag", "Sb", "Ag", "Ag", "Ag", "In", "Ag", "Sb", "Sb", "Ag", "In", "In", "Sb", "In", "In", "In", "As", "As", "As", "As", "As", "As", "Al", "Al", "Al", "Al", "Al", "Al", "As", "As", "As", "As", "As", "As", "In", "In", "In", "In", "In", "In", "As", "As", "As", "As", "As", "As", "Al", "Al", "Al", "Al", "Al", "Al", "As", "As", "As", "As", "As", "As", "In", "In", "In", "In", "In", "In", "As", "As", "As", "As", "As", "As", "Al", "Al", "Al", "Al", "Al", "Al", "As", "As", "As", "As", "As", "As", "In", "In", "In", "In", "In", "In", "As", "As", "As", "As", "As", "As", "Al", "Al", "Al", "Al", "Al", "Al", "As", "As", "As", "As", "As", "As", "In", "In", "In", "In", "In", "In", "Sb", "Sb", "Ag", "Ag", "Ag", "Ag", "Sb", "Ag", "Ag", "Ag", "Ag", "Ag", "Ag", "Ag", "Ag", "Ag", "Sb", "Sb", "Ag", "Ag", "Ag", "Ag", "Ag", "Ag", "Ag", "Ag", "Sb", "Sb", "Ag", "Ag", "Ag", "Ag", "Sb", "Sb", "Ag", "Ag", "Ag", "Ag", "Ag", "Ag", "Ag", "Ag", "Sb", "Sb", "Ag", "Ag", "Ag", "Ag", "Sb", "Sb"], "cartesian_positions_angstrom": [[7.189, 6.548, -14.666], [3.086, 0.229, -14.708], [6.98, 3.546, -14.565], [2.644, 9.83, -14.301], [-0.039, 0.916, -14.091], [3.85, 7.136, -13.813], [4.067, 4.19, -13.94], [8.16, 10.403, -13.698], [5.298, 1.526, -13.327], [1.026, 7.695, -13.088], [4.757, 11.146, -12.925], [2.422, 2.208, -12.822], [6.297, 8.393, -12.564], [0.769, 4.593, -12.494], [1.915, 11.976, -12.142], [6.122, 4.351, -11.935], [7.063, 12.315, -11.799], [3.299, 4.753, -11.329], [6.191, 6.816, -10.291], [6.218, 9.953, -10.272], [2.078, 10.056, -10.151], [2.107, 1.78, -10.24], [1.945, 7.048, -10.21], [6.305, 2.105, -10.162], [4.106, 6.259, -8.741], [8.239, 6.32, -8.67], [4.18, 10.375, -8.568], [4.172, 2.056, -8.628], [8.277, 10.348, -8.547], [0.09, 2.119, -8.588], [0.017, 0.034, -7.257], [8.35, 4.221, -7.29], [8.284, 8.281, -7.192], [4.168, 0.027, -7.234], [4.162, 4.173, -7.309], [4.114, 8.269, -7.241], [6.252, -0.012, -5.917], [6.249, 4.171, -5.952], [6.191, 8.305, -5.898], [2.087, -0.005, -5.908], [2.102, 4.174, -5.928], [2.059, 8.303, -5.887], [6.233, 10.389, -4.298], [6.233, 2.078, -4.298], [6.233, 6.233, -4.298], [2.078, 10.389, -4.298], [2.078, 2.078, -4.298], [2.078, 6.233, -4.298], [0.0, 10.389, -2.695], [0.0, 2.078, -2.695], [0.0, 6.233, -2.695], [4.156, 10.389, -2.695], [4.156, 2.078, -2.695], [4.156, 6.233, -2.695], [0.0, 0.0, -1.348], [8.311, 4.156, -1.348], [8.311, 8.311, -1.348], [4.156, 0.0, -1.348], [4.156, 4.156, -1.348], [4.156, 8.311, -1.348], [6.233, 0.0, 0.0], [6.233, 4.156, 0.0], [6.233, 8.311, 0.0], [2.078, 0.0, 0.0], [2.078, 4.156, 0.0], [2.078, 8.311, 0.0], [6.233, 10.389, 1.603], [6.233, 2.078, 1.603], [6.233, 6.233, 1.603], [2.078, 10.389, 1.603], [2.078, 2.078, 1.603], [2.078, 6.233, 1.603], [0.0, 10.389, 3.206], [0.0, 2.078, 3.206], [0.0, 6.233, 3.206], [4.156, 10.389, 3.206], [4.156, 2.078, 3.206], [4.156, 6.233, 3.206], [0.0, 0.0, 4.554], [8.311, 4.156, 4.554], [8.311, 8.311, 4.554], [4.156, 0.0, 4.554], [4.156, 4.156, 4.554], [4.156, 8.311, 4.554], [6.235, -0.008, 5.908], [6.226, 4.149, 5.899], [6.229, 8.3, 5.898], [2.076, -0.004, 5.907], [2.084, 4.154, 5.904], [2.082, 8.306, 5.907], [6.199, 6.224, 7.506], [6.239, 10.37, 7.506], [6.229, 2.077, 7.509], [2.063, 10.385, 7.514], [2.074, 2.078, 7.512], [2.106, 6.229, 7.516], [8.303, 6.208, 9.07], [4.157, 10.386, 9.111], [8.307, 2.102, 9.119], [8.304, 10.34, 9.13], [4.155, 2.065, 9.129], [4.16, 6.242, 9.173], [8.283, 12.462, 10.407], [4.179, 12.446, 10.47], [-0.003, 8.223, 10.465], [0.003, 4.194, 10.472], [4.165, 4.127, 10.489], [4.145, 8.358, 10.514], [2.05, 12.39, 11.747], [6.249, 8.309, 11.842], [6.25, 12.472, 11.834], [2.082, 4.177, 11.849], [6.246, 4.134, 11.864], [2.05, 8.222, 11.852], [1.758, 2.006, 13.27], [1.529, 10.346, 13.344], [6.618, 2.057, 13.444], [6.004, 6.229, 13.462], [6.671, 10.402, 13.435], [2.472, 6.186, 13.568], [4.037, 10.08, 14.814], [8.297, 6.604, 15.243], [0.167, 1.84, 15.475], [4.347, 7.418, 15.447], [4.312, 4.658, 15.375], [0.038, 11.114, 15.6], [3.024, 2.13, 15.94], [1.624, 8.739, 16.056], [5.776, 2.256, 16.084], [1.483, 4.484, 16.251], [5.599, 11.607, 16.398], [6.851, 8.793, 16.762], [2.636, 11.859, 16.822], [6.371, 5.84, 17.147], [3.968, 9.379, 17.624], [7.738, 3.341, 17.815], [7.647, 0.377, 17.808], [3.397, 6.458, 17.944], [4.707, 3.792, 18.282], [0.691, 10.142, 18.323], [4.664, 0.909, 18.496], [0.482, 7.159, 18.323], [6.07, 10.639, 19.101], [1.759, 4.482, 19.195], [5.651, 7.736, 19.298], [1.513, 1.593, 19.246], [3.059, 11.285, 19.746], [7.221, 5.128, 19.921], [6.715, 2.193, 20.198], [2.626, 8.396, 20.016], [8.199, 11.94, 20.598], [4.04, 5.638, 20.648], [7.853, 8.937, 20.759], [3.688, 2.695, 20.822], [5.27, -0.022, 21.303], [1.102, 6.298, 21.399], [4.878, 9.549, 21.531], [0.72, 3.392, 21.631], [6.18, 6.915, 22.16], [2.048, 0.707, 22.1], [5.839, 3.963, 22.439], [1.724, 10.204, 22.3], [3.312, 7.436, 22.864], [7.517, 1.246, 22.842], [7.165, 10.684, 23.036], [2.988, 4.523, 23.093], [0.121, 8.064, 23.638], [4.164, 1.805, 23.819], [7.972, 5.147, 24.01], [4.016, 11.401, 23.771]]}, "structure_relaxed_in_r2scan": {"lattice_angstrom": [[8.311, 0.0, 0.0], [0.0, 12.467, 0.0], [2.513, -4.049, 39.154]], "species": ["Ag", "Ag", "Ag", "Ag", "Ag", "Ag", "Ag", "Ag", "Ag", "Sb", "Ag", "Ag", "Ag", "In", "Ag", "Sb", "Sb", "Ag", "In", "In", "Sb", "In", "In", "In", "As", "As", "As", "As", "As", "As", "Al", "Al", "Al", "Al", "Al", "Al", "As", "As", "As", "As", "As", "As", "In", "In", "In", "In", "In", "In", "As", "As", "As", "As", "As", "As", "Al", "Al", "Al", "Al", "Al", "Al", "As", "As", "As", "As", "As", "As", "In", "In", "In", "In", "In", "In", "As", "As", "As", "As", "As", "As", "Al", "Al", "Al", "Al", "Al", "Al", "As", "As", "As", "As", "As", "As", "In", "In", "In", "In", "In", "In", "As", "As", "As", "As", "As", "As", "Al", "Al", "Al", "Al", "Al", "Al", "As", "As", "As", "As", "As", "As", "In", "In", "In", "In", "In", "In", "Sb", "Sb", "Ag", "Ag", "Ag", "Ag", "Sb", "Ag", "Ag", "Ag", "Ag", "Ag", "Ag", "Ag", "Ag", "Ag", "Sb", "Sb", "Ag", "Ag", "Ag", "Ag", "Ag", "Ag", "Ag", "Ag", "Sb", "Sb", "Ag", "Ag", "Ag", "Ag", "Sb", "Sb", "Ag", "Ag", "Ag", "Ag", "Ag", "Ag", "Ag", "Ag", "Sb", "Sb", "Ag", "Ag", "Ag", "Ag", "Sb", "Sb"], "cartesian_positions_angstrom": [[7.186, 6.58, -14.749], [3.084, 0.221, -14.742], [6.929, 3.548, -14.598], [2.657, 9.846, -14.352], [-0.067, 0.892, -14.111], [3.876, 7.145, -13.92], [4.037, 4.164, -13.99], [8.171, 10.438, -13.733], [5.271, 1.494, -13.381], [1.035, 7.724, -13.128], [4.764, 11.143, -12.964], [2.383, 2.188, -12.864], [6.315, 8.388, -12.555], [0.721, 4.663, -12.634], [1.946, 11.967, -12.16], [6.021, 4.353, -11.95], [7.06, 12.315, -11.768], [3.188, 4.6, -11.35], [6.218, 6.776, -10.273], [6.204, 9.973, -10.274], [2.088, 10.033, -10.15], [2.11, 1.756, -10.267], [1.991, 6.967, -10.262], [6.294, 2.119, -10.162], [4.127, 6.293, -8.69], [8.284, 6.311, -8.654], [4.175, 10.372, -8.546], [4.166, 2.062, -8.616], [8.291, 10.338, -8.552], [0.088, 2.119, -8.592], [0.012, 0.033, -7.27], [8.353, 4.214, -7.286], [8.307, 8.278, -7.19], [4.168, 0.034, -7.231], [4.166, 4.188, -7.31], [4.136, 8.277, -7.212], [6.253, -0.01, -5.906], [6.25, 4.169, -5.938], [6.217, 8.312, -5.876], [2.08, -0.005, -5.904], [2.106, 4.174, -5.916], [2.073, 8.308, -5.869], [6.233, 10.389, -4.298], [6.233, 2.078, -4.298], [6.233, 6.233, -4.298], [2.078, 10.389, -4.298], [2.078, 2.078, -4.298], [2.078, 6.233, -4.298], [0.0, 10.389, -2.695], [0.0, 2.078, -2.695], [0.0, 6.233, -2.695], [4.156, 10.389, -2.695], [4.156, 2.078, -2.695], [4.156, 6.233, -2.695], [0.0, 0.0, -1.348], [8.311, 4.156, -1.348], [8.311, 8.311, -1.348], [4.156, 0.0, -1.348], [4.156, 4.156, -1.348], [4.156, 8.311, -1.348], [6.233, 0.0, 0.0], [6.233, 4.156, 0.0], [6.233, 8.311, 0.0], [2.078, 0.0, 0.0], [2.078, 4.156, 0.0], [2.078, 8.311, 0.0], [6.233, 10.389, 1.603], [6.233, 2.078, 1.603], [6.233, 6.233, 1.603], [2.078, 10.389, 1.603], [2.078, 2.078, 1.603], [2.078, 6.233, 1.603], [0.0, 10.389, 3.206], [0.0, 2.078, 3.206], [0.0, 6.233, 3.206], [4.156, 10.389, 3.206], [4.156, 2.078, 3.206], [4.156, 6.233, 3.206], [0.0, 0.0, 4.554], [8.311, 4.156, 4.554], [8.311, 8.311, 4.554], [4.156, 0.0, 4.554], [4.156, 4.156, 4.554], [4.156, 8.311, 4.554], [6.235, -0.011, 5.909], [6.226, 4.151, 5.898], [6.23, 8.301, 5.898], [2.076, -0.004, 5.908], [2.084, 4.157, 5.902], [2.081, 8.31, 5.906], [6.201, 6.226, 7.505], [6.242, 10.367, 7.509], [6.23, 2.077, 7.503], [2.065, 10.385, 7.517], [2.077, 2.08, 7.506], [2.108, 6.232, 7.514], [8.304, 6.211, 9.052], [4.158, 10.38, 9.098], [8.307, 2.103, 9.095], [8.305, 10.341, 9.123], [4.155, 2.064, 9.107], [4.16, 6.242, 9.157], [8.276, 12.471, 10.401], [4.172, 12.445, 10.454], [-0.003, 8.22, 10.463], [0.005, 4.19, 10.453], [4.163, 4.125, 10.474], [4.145, 8.35, 10.512], [2.047, 12.396, 11.724], [6.251, 8.313, 11.835], [6.236, 12.503, 11.811], [2.083, 4.18, 11.815], [6.248, 4.16, 11.829], [2.049, 8.201, 11.854], [1.798, 2.014, 13.27], [1.558, 10.351, 13.322], [6.643, 2.1, 13.432], [6.048, 6.225, 13.48], [6.667, 10.432, 13.41], [2.467, 6.148, 13.6], [4.027, 10.074, 14.844], [8.315, 6.638, 15.283], [0.13, 1.823, 15.445], [4.382, 7.395, 15.44], [4.32, 4.641, 15.359], [0.045, 11.074, 15.584], [2.964, 2.13, 15.938], [1.649, 8.754, 16.099], [5.753, 2.269, 16.095], [1.473, 4.478, 16.219], [5.586, 11.592, 16.434], [6.842, 8.776, 16.874], [2.626, 11.839, 16.892], [6.353, 5.814, 17.128], [3.967, 9.382, 17.648], [7.758, 3.33, 17.799], [7.663, 0.326, 17.781], [3.383, 6.45, 17.947], [4.724, 3.79, 18.289], [0.707, 10.114, 18.344], [4.676, 0.918, 18.53], [0.466, 7.134, 18.336], [6.079, 10.599, 19.11], [1.774, 4.457, 19.166], [5.641, 7.716, 19.294], [1.465, 1.598, 19.315], [3.058, 11.324, 19.847], [7.214, 5.11, 19.937], [6.761, 2.181, 20.164], [2.626, 8.378, 19.994], [8.174, 11.913, 20.6], [4.018, 5.656, 20.658], [7.857, 8.901, 20.768], [3.703, 2.706, 20.819], [5.327, -0.04, 21.313], [1.118, 6.276, 21.393], [4.887, 9.555, 21.556], [0.76, 3.395, 21.626], [6.165, 6.917, 22.179], [2.031, 0.719, 22.109], [5.862, 4.012, 22.417], [1.706, 10.223, 22.315], [3.298, 7.483, 22.865], [7.502, 1.272, 22.823], [7.211, 10.675, 23.069], [3.025, 4.549, 23.095], [0.135, 8.099, 23.642], [4.206, 1.879, 23.776], [8.054, 5.167, 24.021], [3.985, 11.466, 23.812]]}}, {"contact_face": "(010)", "contact_strains_percent": [6.7, -6.5], "area_angstrom2": 103.6, "formula": "Ag65Al24As48In29Sb20", "electron_barrier_eV": 0.7, "hole_barrier_eV": 0.66, "interface_energy_J_per_m2": 0.63, "rough_electron_barriers_at_the_semiconductors_upper_and_lower_faces_from_the_field_in_its_middle_eV": [0.76, 0.64], "k_mesh": [4, 2, 1], "largest_force_eV_per_angstrom": 0.049, "relaxation_settled": true, "thickest_mixed_layer_angstrom": 0.0, "contact_atoms": 85, "contact_atoms_over_3.6_angstrom_from_the_semiconductors": 64, "structure_from_the_learned_potential": {"lattice_angstrom": [[4.156, 8.311, 0.0], [-8.311, 8.311, 0.0], [-6.143, 0.306, 41.695]], "species": ["Ag", "Ag", "Ag", "Ag", "Ag", "Ag", "Ag", "Ag", "Ag", "Ag", "Ag", "Ag", "Sb", "Ag", "Sb", "Sb", "Ag", "Sb", "Ag", "Ag", "Ag", "Ag", "In", "In", "In", "In", "In", "In", "As", "As", "As", "As", "As", "As", "Al", "Al", "Al", "Al", "Al", "Al", "As", "As", "As", "As", "As", "As", "In", "In", "In", "In", "In", "In", "As", "As", "As", "As", "As", "As", "Al", "Al", "Al", "Al", "Al", "Al", "As", "As", "As", "As", "As", "As", "In", "In", "In", "In", "In", "In", "As", "As", "As", "As", "As", "As", "Al", "Al", "Al", "Al", "Al", "Al", "As", "As", "As", "As", "As", "As", "In", "In", "In", "In", "In", "In", "As", "As", "As", "As", "As", "As", "Al", "Al", "Al", "Al", "Al", "Al", "As", "As", "As", "As", "As", "As", "In", "In", "In", "In", "In", "Ag", "Ag", "Ag", "Sb", "Sb", "Ag", "Ag", "Sb", "Sb", "Ag", "Ag", "Ag", "Ag", "Ag", "Ag", "Ag", "Ag", "Ag", "Ag", "Ag", "Ag", "Ag", "Ag", "Sb", "Sb", "Sb", "Sb", "Ag", "Ag", "Ag", "Ag", "Ag", "Ag", "Ag", "Ag", "Ag", "Ag", "Ag", "Ag", "Ag", "Ag", "Ag", "Ag", "Sb", "Sb", "Sb", "Sb", "Ag", "Ag", "Ag", "Ag", "Ag", "Ag", "Ag", "Ag", "Sb", "Sb", "Sb", "Sb", "Ag", "Ag", "Ag", "Ag"], "cartesian_positions_angstrom": [[-0.254, 2.866, -14.951], [-3.112, 9.274, -14.029], [-4.654, 4.792, -14.815], [2.289, 8.695, -14.977], [-3.44, 11.996, -14.603], [-5.26, 7.55, -15.026], [0.174, 5.753, -14.316], [3.05, 5.889, -14.111], [-0.296, 8.591, -13.462], [-6.036, 10.276, -13.968], [-2.79, 2.725, -13.328], [-2.357, 13.924, -12.795], [-2.6, 6.632, -13.39], [-7.73, 8.029, -13.539], [-1.455, 11.191, -12.528], [1.695, 4.272, -12.246], [-0.056, 2.084, -12.219], [2.225, 8.286, -12.126], [-5.099, 8.137, -12.234], [-4.237, 11.043, -11.88], [-1.162, 4.671, -11.92], [-3.95, 4.953, -11.458], [-2.122, 14.924, -10.222], [-6.239, 9.722, -10.179], [-2.158, 2.496, -10.302], [2.044, 6.215, -10.115], [-2.083, 9.726, -10.072], [-2.12, 6.915, -10.217], [-4.182, 6.217, -8.633], [-4.188, 10.426, -8.613], [-0.078, 6.243, -8.614], [-0.037, 2.085, -8.677], [-4.143, 14.55, -8.599], [0.016, 10.39, -8.61], [0.006, 12.465, -7.26], [-4.172, 8.324, -7.249], [-4.136, 12.476, -7.237], [-0.036, 0.035, -7.262], [0.018, 4.144, -7.284], [0.042, 8.315, -7.242], [-2.061, 12.466, -5.904], [-6.256, 8.316, -5.918], [-6.228, 12.473, -5.917], [2.084, 8.307, -5.887], [-2.061, 4.147, -5.922], [-2.07, 8.316, -5.923], [-2.078, 10.389, -4.298], [-6.233, 6.233, -4.298], [-6.233, 10.389, -4.298], [2.078, 6.233, -4.298], [2.078, 10.389, -4.298], [-2.078, 6.233, -4.298], [-0.0, 10.389, -2.695], [-4.156, 6.233, -2.695], [-4.156, 10.389, -2.695], [-4.156, 14.545, -2.695], [0.0, 2.078, -2.695], [-0.0, 6.233, -2.695], [0.0, 12.467, -1.348], [-4.156, 8.311, -1.348], [-4.156, 12.467, -1.348], [0.0, 0.0, -1.348], [0.0, 4.156, -1.348], [0.0, 8.311, -1.348], [-2.078, 12.467, 0.0], [-6.233, 8.311, 0.0], [-6.233, 12.467, 0.0], [2.078, 8.311, 0.0], [-2.078, 4.156, 0.0], [-2.078, 8.311, 0.0], [-2.078, 10.389, 1.603], [-6.233, 6.233, 1.603], [-6.233, 10.389, 1.603], [2.078, 6.233, 1.603], [2.078, 10.389, 1.603], [-2.078, 6.233, 1.603], [-0.0, 10.389, 3.206], [-4.156, 6.233, 3.206], [-4.156, 10.389, 3.206], [-4.156, 14.545, 3.206], [0.0, 2.078, 3.206], [-0.0, 6.233, 3.206], [0.0, 12.467, 4.554], [-4.156, 8.311, 4.554], [-4.156, 12.467, 4.554], [0.0, 0.0, 4.554], [0.0, 4.156, 4.554], [0.0, 8.311, 4.554], [-2.086, 12.441, 5.898], [-6.231, 8.325, 5.901], [-6.228, 12.443, 5.904], [2.079, 8.313, 5.899], [-2.075, 4.154, 5.896], [-2.081, 8.309, 5.913], [2.084, 6.223, 7.482], [-6.244, 6.225, 7.47], [-2.073, 6.225, 7.513], [2.085, 10.394, 7.508], [-2.118, 10.38, 7.539], [-6.215, 10.38, 7.546], [-4.15, 14.568, 9.086], [0.027, 6.174, 9.095], [-4.183, 6.217, 9.08], [-0.0, 2.03, 9.139], [-0.001, 10.416, 9.1], [-4.168, 10.396, 9.209], [0.009, 8.301, 10.354], [0.023, 4.097, 10.476], [-4.126, 12.558, 10.498], [-4.137, 16.583, 10.518], [-4.216, 8.235, 10.49], [-0.059, 12.489, 10.478], [-2.042, 8.194, 11.686], [2.02, 8.198, 11.791], [2.098, 4.186, 11.897], [-2.088, 4.163, 11.791], [-6.267, 8.234, 11.954], [-2.08, 12.663, 11.873], [-2.358, 10.385, 13.053], [-5.414, 10.381, 13.276], [2.25, 10.32, 13.263], [-1.604, 6.211, 13.393], [1.531, 6.212, 13.514], [-1.868, 14.589, 13.576], [-7.67, 8.838, 14.53], [0.192, 3.362, 14.659], [-0.288, 10.073, 15.079], [-3.696, 6.792, 15.286], [-3.569, 9.705, 15.433], [-1.107, 12.675, 15.469], [-4.875, 14.944, 15.704], [-6.08, 10.644, 16.352], [-0.182, 5.876, 15.824], [2.389, 10.02, 15.968], [-1.476, 8.244, 16.767], [-2.823, 4.467, 16.834], [-6.317, 6.874, 16.403], [-3.627, 12.455, 16.701], [-1.138, 10.902, 17.733], [1.546, 7.736, 17.512], [-0.288, 3.458, 17.603], [-3.573, 6.978, 18.157], [-8.014, 8.905, 17.61], [-6.226, 13.244, 17.637], [-3.844, 9.814, 18.216], [-1.531, 13.503, 18.626], [1.619, 10.312, 18.83], [-0.575, 6.095, 18.756], [-5.868, 7.895, 19.616], [-3.796, 12.266, 19.682], [-6.473, 10.779, 19.346], [-4.478, 14.965, 19.155], [-1.622, 8.631, 19.586], [-3.168, 4.663, 19.824], [-8.623, 9.136, 20.575], [-6.531, 13.437, 20.598], [-3.495, 7.123, 21.34], [-1.157, 11.218, 20.641], [-0.629, 3.617, 20.525], [1.219, 7.886, 20.468], [-4.02, 9.848, 21.1], [-1.952, 13.826, 21.6], [1.411, 10.385, 21.896], [-0.653, 6.128, 21.967], [-5.942, 8.176, 22.557], [-4.148, 12.287, 22.65], [-6.821, 11.026, 22.258], [-4.81, 15.083, 22.258], [-1.368, 8.872, 22.406], [-3.478, 4.757, 22.752], [-0.914, 3.769, 23.566], [1.156, 7.967, 23.572], [-3.82, 9.696, 23.959], [-2.432, 13.834, 24.626], [-8.631, 9.242, 23.56], [-6.818, 13.472, 23.864], [-3.763, 6.95, 24.657], [-1.509, 11.44, 23.568], [1.742, 10.284, 25.283], [-0.978, 6.272, 25.568], [-6.294, 8.225, 25.367], [-4.604, 12.004, 25.486], [-7.422, 10.883, 25.679], [-4.913, 15.146, 25.295], [-1.222, 9.189, 25.374], [-4.059, 4.314, 25.67]]}, "structure_relaxed_in_r2scan": {"lattice_angstrom": [[4.156, 8.311, 0.0], [-8.311, 8.311, 0.0], [-6.165, 0.282, 41.695]], "species": ["Ag", "Ag", "Ag", "Ag", "Ag", "Ag", "Ag", "Ag", "Ag", "Ag", "Ag", "Ag", "Sb", "Ag", "Sb", "Sb", "Ag", "Sb", "Ag", "Ag", "Ag", "Ag", "In", "In", "In", "In", "In", "In", "As", "As", "As", "As", "As", "As", "Al", "Al", "Al", "Al", "Al", "Al", "As", "As", "As", "As", "As", "As", "In", "In", "In", "In", "In", "In", "As", "As", "As", "As", "As", "As", "Al", "Al", "Al", "Al", "Al", "Al", "As", "As", "As", "As", "As", "As", "In", "In", "In", "In", "In", "In", "As", "As", "As", "As", "As", "As", "Al", "Al", "Al", "Al", "Al", "Al", "As", "As", "As", "As", "As", "As", "In", "In", "In", "In", "In", "In", "As", "As", "As", "As", "As", "As", "Al", "Al", "Al", "Al", "Al", "Al", "As", "As", "As", "As", "As", "As", "In", "In", "In", "In", "In", "Ag", "Ag", "Ag", "Sb", "Sb", "Ag", "Ag", "Sb", "Sb", "Ag", "Ag", "Ag", "Ag", "Ag", "Ag", "Ag", "Ag", "Ag", "Ag", "Ag", "Ag", "Ag", "Ag", "Sb", "Sb", "Sb", "Sb", "Ag", "Ag", "Ag", "Ag", "Ag", "Ag", "Ag", "Ag", "Ag", "Ag", "Ag", "Ag", "Ag", "Ag", "Ag", "Ag", "Sb", "Sb", "Sb", "Sb", "Ag", "Ag", "Ag", "Ag", "Ag", "Ag", "Ag", "Ag", "Sb", "Sb", "Sb", "Sb", "Ag", "Ag", "Ag", "Ag"], "cartesian_positions_angstrom": [[-0.261, 2.828, -14.914], [-3.153, 9.235, -13.984], [-4.632, 4.798, -14.836], [2.299, 8.71, -14.988], [-3.466, 11.963, -14.566], [-5.27, 7.569, -15.031], [0.18, 5.712, -14.317], [3.049, 5.877, -14.152], [-0.299, 8.6, -13.466], [-6.05, 10.255, -13.975], [-2.795, 2.724, -13.324], [-2.348, 13.916, -12.844], [-2.53, 6.63, -13.392], [-7.75, 8.029, -13.555], [-1.48, 11.115, -12.552], [1.686, 4.31, -12.228], [-0.002, 2.07, -12.162], [2.225, 8.273, -12.134], [-5.143, 8.13, -12.219], [-4.27, 11.042, -11.875], [-1.158, 4.646, -11.892], [-3.957, 4.903, -11.608], [-2.12, 14.849, -10.257], [-6.239, 9.691, -10.124], [-2.15, 2.505, -10.288], [2.032, 6.246, -10.098], [-2.048, 9.716, -10.074], [-2.155, 6.892, -10.211], [-4.199, 6.236, -8.599], [-4.161, 10.439, -8.619], [-0.092, 6.241, -8.601], [-0.039, 2.075, -8.647], [-4.143, 14.556, -8.598], [0.029, 10.394, -8.589], [0.002, 12.474, -7.254], [-4.176, 8.333, -7.249], [-4.134, 12.481, -7.243], [-0.035, 0.026, -7.25], [0.02, 4.14, -7.272], [0.036, 8.315, -7.236], [-2.065, 12.469, -5.896], [-6.256, 8.319, -5.904], [-6.223, 12.474, -5.911], [2.081, 8.305, -5.876], [-2.063, 4.152, -5.912], [-2.076, 8.32, -5.914], [-2.078, 10.389, -4.298], [-6.233, 6.233, -4.298], [-6.233, 10.389, -4.298], [2.078, 6.233, -4.298], [2.078, 10.389, -4.298], [-2.078, 6.233, -4.298], [0.0, 10.389, -2.695], [-4.156, 6.233, -2.695], [-4.156, 10.389, -2.695], [-4.156, 14.545, -2.695], [0.0, 2.078, -2.695], [0.0, 6.233, -2.695], [0.0, 12.467, -1.348], [-4.156, 8.311, -1.348], [-4.156, 12.467, -1.348], [0.0, 0.0, -1.348], [0.0, 4.156, -1.348], [0.0, 8.311, -1.348], [-2.078, 12.467, 0.0], [-6.233, 8.311, 0.0], [-6.233, 12.467, 0.0], [2.078, 8.311, 0.0], [-2.078, 4.156, 0.0], [-2.078, 8.311, 0.0], [-2.078, 10.389, 1.603], [-6.233, 6.233, 1.603], [-6.233, 10.389, 1.603], [2.078, 6.233, 1.603], [2.078, 10.389, 1.603], [-2.078, 6.233, 1.603], [0.0, 10.389, 3.206], [-4.156, 6.233, 3.206], [-4.156, 10.389, 3.206], [-4.156, 14.545, 3.206], [0.0, 2.078, 3.206], [0.0, 6.233, 3.206], [0.0, 12.467, 4.554], [-4.156, 8.311, 4.554], [-4.156, 12.467, 4.554], [0.0, 0.0, 4.554], [0.0, 4.156, 4.554], [0.0, 8.311, 4.554], [-2.087, 12.445, 5.897], [-6.231, 8.322, 5.898], [-6.229, 12.442, 5.907], [2.076, 8.314, 5.896], [-2.077, 4.156, 5.897], [-2.081, 8.311, 5.91], [2.084, 6.225, 7.483], [-6.25, 6.227, 7.469], [-2.08, 6.226, 7.511], [2.08, 10.393, 7.502], [-2.121, 10.382, 7.533], [-6.213, 10.376, 7.545], [-4.154, 14.578, 9.086], [0.02, 6.177, 9.084], [-4.192, 6.214, 9.07], [-0.007, 2.023, 9.118], [-0.009, 10.412, 9.084], [-4.165, 10.389, 9.2], [0.003, 8.303, 10.353], [0.009, 4.09, 10.449], [-4.128, 12.553, 10.481], [-4.143, 16.596, 10.525], [-4.232, 8.231, 10.489], [-0.078, 12.482, 10.458], [-2.05, 8.165, 11.665], [2.007, 8.21, 11.791], [2.082, 4.178, 11.844], [-2.108, 4.141, 11.749], [-6.273, 8.262, 11.958], [-2.092, 12.664, 11.874], [-2.317, 10.368, 13.02], [-5.414, 10.408, 13.286], [2.258, 10.339, 13.278], [-1.627, 6.163, 13.371], [1.588, 6.186, 13.497], [-1.842, 14.599, 13.578], [-7.688, 8.834, 14.606], [0.199, 3.35, 14.654], [-0.346, 10.094, 15.107], [-3.632, 6.766, 15.301], [-3.552, 9.686, 15.39], [-1.051, 12.725, 15.492], [-4.855, 14.872, 15.691], [-6.05, 10.638, 16.343], [-0.145, 5.876, 15.784], [2.382, 10.043, 15.982], [-1.451, 8.248, 16.811], [-2.812, 4.49, 16.911], [-6.297, 6.922, 16.382], [-3.594, 12.454, 16.671], [-1.205, 10.938, 17.746], [1.594, 7.73, 17.505], [-0.286, 3.46, 17.616], [-3.585, 7.014, 18.171], [-8.009, 8.913, 17.619], [-6.236, 13.231, 17.608], [-3.848, 9.821, 18.18], [-1.527, 13.536, 18.608], [1.584, 10.338, 18.798], [-0.549, 6.137, 18.746], [-5.879, 7.903, 19.609], [-3.774, 12.276, 19.662], [-6.469, 10.777, 19.342], [-4.474, 14.967, 19.144], [-1.668, 8.678, 19.597], [-3.16, 4.727, 19.856], [-8.632, 9.153, 20.562], [-6.546, 13.445, 20.537], [-3.496, 7.149, 21.42], [-1.117, 11.256, 20.644], [-0.627, 3.621, 20.525], [1.234, 7.892, 20.457], [-3.99, 9.859, 21.066], [-1.953, 13.836, 21.602], [1.436, 10.391, 21.907], [-0.627, 6.127, 21.969], [-5.954, 8.205, 22.551], [-4.154, 12.294, 22.662], [-6.796, 11.063, 22.254], [-4.863, 15.095, 22.253], [-1.324, 8.875, 22.394], [-3.47, 4.764, 22.788], [-0.893, 3.77, 23.559], [1.158, 7.981, 23.622], [-3.76, 9.649, 23.926], [-2.478, 13.79, 24.656], [-8.607, 9.262, 23.533], [-6.808, 13.494, 23.9], [-3.821, 6.921, 24.693], [-1.525, 11.451, 23.536], [1.796, 10.27, 25.296], [-0.932, 6.2, 25.562], [-6.313, 8.215, 25.357], [-4.626, 11.92, 25.492], [-7.472, 10.86, 25.687], [-4.916, 15.177, 25.31], [-1.213, 9.207, 25.369], [-4.107, 4.262, 25.682]]}}], "notes_on_the_results": {"notes": ["in cell 2 part of the thin contact has sheared or left its crystal's sites, and the interface energy includes what that gained", "in 1 of its 2 cells the two crystals have mixed, so the interface isn't abrupt: the barrier there is that of the mixed layer found, and not of the contact's own crystal and face, and the interface energy includes the heat of that reaction, as far as this thin cell and short search let it go", "the search could add or remove atoms at the chemical potentials given, as if from a reservoir, and the interface energy includes what that gained; had the two crystals been their only source, with pure elements left over or the alloy's proportions shifted, the same cells would give 0.79 J/m², or less if those elements reacted in turn", "along (001) this ordered alloy is a stack of pure planes, and the search tried only three of each face's four endings, so which parent compound's layer meets the contact, and a surplus of up to a plane, may come from that limit or from only a slight preference"]}, "run_times": ["structure search with the learned potential PET-MAD, 2 runs (170 to 186 atoms): 706 to 867 s each on 16 vCPUs (AMD EPYC).", "r²SCAN relaxation of a contact's cell in our DFT code, 2 runs (170 to 186 atoms): 151 to 621 s each on 32 vCPUs (Intel Xeon).", "r²SCAN single point of a contact's cell in our DFT code, 2 runs (170 to 186 atoms): 66 to 236 s each on 32 vCPUs (AMD EPYC, Intel Xeon).", "r²SCAN single point of the bulk semiconductor in our DFT code (4 atoms): 5 s on 16 vCPUs (AMD EPYC).", "r²SCAN single points of the bulk references in our DFT code, 6 runs (1 to 8 atoms): 3 to 14 s each on 8 vCPUs (AMD EPYC, Intel Xeon).", "r²SCAN single points of the bulk references in our DFT code (1 atoms): 5 s on 16 vCPUs (AMD EPYC)."]}